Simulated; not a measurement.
{"formula": "SrAl2SnS6", "space_group": "C2/c", "property": "electric field gradients and quadrupole couplings", "method": {"name": "r²SCAN+rVV10", "program": "dft", "known_error": "In our tests on 74 crystals, 83 quadrupole couplings of various elements lay typically 10% from the measured ones, and within 25% four times in five, though small ones can be far off."}, "notes": ["The gradients are for atoms at rest. Vzz is the tensor's principal value of largest size. A coupling is the size of eQVzz/h, for the isotope's tabulated quadrupole moment Q (Stone, IAEA, INDC(NDS)-0833, 2021). A site's number counts its element's sites in the structure's order.", "Spin–orbit coupling is left out, which can move the gradients at and beside Sn. In our tests it moved some heavy elements' by next to nothing, and Bi's in Bi₂Se₃ by over half.", "The remaining notes are on the crystal's structure and ground state.", "The gap in r²SCAN+rVV10 is typically 20 to 30% too narrow, by our tests."], "caution": "Some of these results are doubtful; see the notes after them.", "values": {"sites": {"Sr": {"Vzz_1e21_V_per_m2": 3.58, "asymmetry": 0.34, "isotope": "87Sr", "quadrupole_coupling_size_MHz": 26.4, "highest_NQR_line_MHz": 4.36}, "Al": {"Vzz_1e21_V_per_m2": 0.41, "asymmetry": 0.67, "Vzz_axis": "at 77° to its shortest bond (to S)", "isotope": "27Al", "quadrupole_coupling_size_MHz": 1.45, "highest_NQR_line_MHz": 0.406}, "Sn": {"Vzz_1e21_V_per_m2": 4.79, "asymmetry": 0.96}, "S1": {"Vzz_1e21_V_per_m2": -9.32, "asymmetry": 0.45, "isotope": "33S", "quadrupole_coupling_size_MHz": 15.6, "highest_NQR_line_MHz": 8.08}, "S2": {"Vzz_1e21_V_per_m2": 13.2, "asymmetry": 0.58, "isotope": "33S", "quadrupole_coupling_size_MHz": 22.2, "highest_NQR_line_MHz": 11.7}, "S3": {"Vzz_1e21_V_per_m2": 6.57, "asymmetry": 0.86, "isotope": "33S", "quadrupole_coupling_size_MHz": 11.0, "highest_NQR_line_MHz": 6.15}}}, "structure": {"cell": {"a": 12.603, "b": 10.926, "c": 6.844, "beta": 107.04}, "sites": [["Sr", "4e", 0, 0.1713, 0.25], ["Al", "8f", 0.2078, 0.0922, 0.7697], ["Sn", "4e", 0, 0.6014, 0.25], ["S", "8f", 0.1039, 0.4078, 0.1369], ["S", "8f", 0.1442, 0.2774, 0.6475], ["S", "8f", 0.134, 0.0401, 0.0136]], "relaxed_in": "r²SCAN+rVV10", "starting_structure": "a calculated one from the Alexandria database"}, "ground_state": {"method": "r²SCAN+rVV10", "program": "dft", "energy_above_hull_meV_per_atom": 64, "magnetic_order": "none"}, "notes_on_the_results": {"notes": ["By Löwdin's projections, Al's p orbital along the axis of Vzz holds 0.54 electrons, and the two across it 0.53 each on average. These counts move charge from anions to cations, so they compare only between sites with like neighbours, and to about 0.03 electron. In our tests an imbalance of under 0.2 electron followed the gradient poorly.", "Where the asymmetry is near 1, Vzz's sign and axis say little.", "The remaining notes are on the crystal's structure and ground state.", "The crystal's relaxation moved far from the starting structure."]}, "run_times": {"this_property": ["r²SCAN+rVV10 single point with electric field gradients (20 atoms, 90 k-points): 11 s on 16 vCPUs (AMD EPYC).", "r²SCAN+rVV10 single point (20 atoms, 90 k-points): 19 s on 16 vCPUs (AMD EPYC).", "Together these used 8.0 vCPU-minutes."]}}